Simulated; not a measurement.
{"formula": "TlAgAcCl5", "space_group": "C2/c", "property": "Bader charges", "method": {"name": "r²SCAN+rVV10, with Bader's analysis of the density", "program": "our DFT code", "known_error": "In our tests on over 100 crystals, our DFT code's and VASP's mean charges of an element differed by 0.01 e in the median, and by about 0.3 e at most, in perchlorates, where our DFT code's match a calculation with all the electrons."}, "notes": ["Sites are numbered by element in the order of the structure's list, and are given only where an element's atoms differ by 0.05 e or more.", "A Bader charge is not an oxidation state: in a salt it's usually smaller, and in an alloy it also counts how the atoms share the space.", "Our own script averages the atoms' charges, and gives any maximum of the density on a bond between two like atoms of a non-metal or metalloid to those atoms.", "The values leave out spin–orbit coupling.", "The remaining notes are on the crystal's structure and ground state.", "r²SCAN+rVV10 puts Cu's and Ag's filled d levels too high, so such a compound's gap is typically 1 to 2 eV too narrow, and can close.", "With spin–orbit coupling a gap in r²SCAN+rVV10 is usually too narrow, so it needn't be nearer the real one than the gap without."], "caution": "The crystal's structure or ground state is in some doubt; see the notes after the results.", "structure": {"cell": {"a": 8.576, "b": 11.91, "c": 9.998, "beta": 103.25}, "sites": [["Tl", "4e", 0, 0.3895, 0.25], ["Ag", "4e", 0, 0.6545, 0.25], ["Ac", "4a", 0, 0, 0], ["Cl", "4e", 0, 0.1212, 0.25], ["Cl", "8f", 0.1527, 0.1923, 0.6414], ["Cl", "8f", 0.1776, 0.4155, 0.9772]], "relaxed_in": "r²SCAN+rVV10", "starting_structure": "a calculated one from the Alexandria database"}, "values": {"mean_charges_e": {"Tl": 0.76, "Ag": 0.59, "Ac": 2.26, "Cl": -0.72}, "charges_of_unlike_sites_e": {"Cl1": -0.76, "Cl2": -0.72, "Cl3": -0.71}, "mean_basin_volumes_Å3": {"Tl": 31.4, "Ag": 22.9, "Ac": 24.6, "Cl": 33.9}}, "ground_state": {"method": "r²SCAN+rVV10", "program": "our DFT code", "energy_above_hull_meV_per_atom": 142, "magnetic_order": "none"}, "notes_on_the_results": {"notes": ["The remaining notes are on the crystal's structure and ground state.", "The crystal's relaxation moved far from the starting structure."]}, "run_times": {"this_property": ["Our DFT code, r²SCAN+rVV10 single point with Bader charges (16 atoms, 100 k-points): 33 s on 16 vCPUs (Intel Xeon)."]}}